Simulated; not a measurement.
{"formula": "LiLaSb2", "space_group": "P4/nmm", "property": "electric field gradients and quadrupole couplings", "method": {"name": "r²SCAN+rVV10", "program": "dft", "known_error": "In our tests on 74 crystals, 83 quadrupole couplings of various elements lay typically 10% from the measured ones, and within 25% four times in five, though small ones can be far off."}, "notes": ["The gradients are for atoms at rest. Vzz is the tensor's principal value of largest size. A coupling is the size of eQVzz/h, for the isotope's tabulated quadrupole moment Q (Stone, IAEA, INDC(NDS)-0833, 2021). A site's number counts its element's sites in the structure's order.", "Spin–orbit coupling is left out, which can move the gradients at and beside Sb. In our tests it moved some heavy elements' by next to nothing, and Bi's in Bi₂Se₃ by over half."], "caution": "Some of these results are doubtful; see the notes after them.", "values": {"sites": {"Li": {"Vzz_1e21_V_per_m2": -0.01}, "La": {"Vzz_1e21_V_per_m2": 7.3, "asymmetry": 0.0, "isotope": "139La", "quadrupole_coupling_size_MHz": 36.3, "highest_NQR_line_MHz": 7.79}, "Sb1": {"Vzz_1e21_V_per_m2": -46.7, "asymmetry": 0.0, "Vzz_axis": "along c", "isotope": "121Sb", "quadrupole_coupling_size_MHz": 613, "highest_NQR_line_MHz": 184}, "Sb2": {"Vzz_1e21_V_per_m2": 4.62, "asymmetry": 0.0, "Vzz_axis": "along c", "isotope": "121Sb", "quadrupole_coupling_size_MHz": 60.7, "highest_NQR_line_MHz": 18.2}}}, "structure": {"origin_choice": 2, "cell": {"a": 4.35, "c": 11.205}, "sites": [["Li", "2a", 0.75, 0.25, 0], ["La", "2c", 0.25, 0.25, 0.2629], ["Sb", "2b", 0.75, 0.25, 0.5], ["Sb", "2c", 0.25, 0.25, 0.8422]], "relaxed_in": "r²SCAN+rVV10", "starting_structure": "a calculated one from the Open Quantum Materials Database"}, "ground_state": {"method": "r²SCAN+rVV10", "program": "dft", "energy_above_hull_meV_per_atom": 0, "magnetic_order": "none"}, "notes_on_the_results": {"notes": ["By Löwdin's projections, Sb1's p orbital along the axis of Vzz holds 1.43 electrons, and the two across it 0.97 each on average; Sb2's p orbital along the axis of Vzz holds 1.43 electrons, and the two across it 1.38 each on average. These counts move charge from anions to cations, so they compare only between sites with like neighbours, and to about 0.03 electron. In our tests such counts followed large changes of a gradient, but not always those of about 10%.", "At Li and La, a coarser mesh of k-points may change the gradient by up to a quarter, or by 0.04 × 10²¹ V/m² where it is small.", "At Li the asymmetry comes out as 0.00, and 7Li's coupling and highest NQR line as 0.014 and 0.007 MHz. Only Vzz is given as a value, and it shows only that the gradient is near zero, since in a metal so small a one may be mostly the k-mesh's noise."]}, "run_times": {"this_property": ["r²SCAN+rVV10 single point with electric field gradients, 2 runs (8 atoms): 10 s (864 k-points) and 17 s (1,960 k-points) on 16 vCPUs (Intel Xeon).", "r²SCAN+rVV10 single point (8 atoms, 384 k-points): 35 s on 4 vCPUs (Intel Xeon).", "Together these used 9.5 vCPU-minutes."]}}